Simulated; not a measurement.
{"formula": "KGdCoO3", "space_group": "Cmcm", "property": "orbital make-up of the electronic states", "method": {"name": "r²SCAN+U (U = 2.3 eV on Co), with Löwdin's projections of the states", "program": "our DFT code", "known_error": "In our tests on eleven compounds of Cr to Ni, VASP's U, which acts on other orbitals than our DFT code's, gave the d states 1 to 9 points more of the valence edge, in one made the lowest empty state another band's, and moved the d states' centre up by up to 0.4 eV and the anion's p down by up to 0.6 in the five where those were compared, while another choice of orbitals often changes a share by 10 to 60% of itself."}, "notes": ["Our DFT code projects the states on free atoms' orbitals, made orthogonal by Löwdin's method, and our own script averages over energy, so counts and shares are approximate.", "A shell's centre is the mean energy of the middle 80% of its filled states, over all its element's atoms, and its marks are the means around their 10% and 90% points. Its count includes its share of the bonds, so a formally empty shell has one too.", "What a shell has below the lowest energy that is counted, as in the 2s bands of N, O and F, is left out, so its count can be short.", "r²SCAN puts Gd's filled 4f states about 3 eV too high, and its empty ones too low.", "Energies are from the valence-band top, and states are counted down to −12 eV, or −17 for K 3p. A shell may have gaps between its marks, so its centre is a mean and needn't be a level. Weight in a distant band can pull a mark far out, and the centre too.", "The U lowers the filled states of the shell that it acts on and raises the empty ones, so these figures depend on its size.", "The shares of the highest filled and the lowest empty state are means over any states that are degenerate with them. Those within 0.3 eV can differ, since a flatter band nearby can outweigh that state.", "The rest of the states lies in shells that aren't named, such as most elements' outer s, or in no orbital, as between the atoms. Most metals' empty p shells aren't projected on, so their neighbours' counts and shares take in part of that weight.", "The d shell of Gd is wide enough to take in part of the neighbours' states, so its weight in the filled states can be too high.", "These states are calculated without spin–orbit coupling, which would split Gd 4f.", "The remaining notes are on the crystal's structure and ground state.", "In our tests on oxides, the gap in r²SCAN with a U missed measured ones by 0.5 eV on average, and was about as often too wide as too narrow.", "r²SCAN+U can choose the wrong magnetic order, or give one to a crystal that really has none."], "caution": "The crystal's structure or ground state is in some doubt; see the notes after the results.", "values": {"filled_shells": {"K 3p": {"electrons_per_atom": 6.0, "centre_eV": -13.53, "lower_mark_eV": -13.7, "upper_mark_eV": -13.4}, "Gd 5d": {"electrons_per_atom": 1.3, "centre_eV": -3.31, "lower_mark_eV": -4.9, "upper_mark_eV": -1.6}, "Gd 4f": {"electrons_per_atom": 7.1, "centre_eV": -3.08, "lower_mark_eV": -3.5, "upper_mark_eV": -2.4}, "Co 3d": {"electrons_per_atom": 7.2, "centre_eV": -3.35, "lower_mark_eV": -5.5, "upper_mark_eV": -0.7}, "O 2p": {"electrons_per_atom": 5.1, "centre_eV": -2.74, "lower_mark_eV": -4.7, "upper_mark_eV": -0.9}}, "shares_within_0.3_eV_of_the_valence_band_top_percent": {"O 2p": 48, "Co 3d": 45, "Gd 4f": 3, "Gd 5d": 1, "the rest": 2}, "shares_within_0.3_eV_of_the_conduction_band_bottom_percent": {"Co 3d": 60, "Gd 5d": 30, "O 2p": 7, "the rest": 3}, "shares_of_the_highest_filled_state_percent": {"Co 3d": 48, "O 2p": 48, "Gd 4f": 2, "the rest": 2}, "shares_of_the_lowest_empty_state_percent": {"Co 3d": 59, "Gd 5d": 32, "O 2p": 6, "the rest": 3}, "other_spins_edge_below_the_valence_band_top_eV": 0.56, "other_spins_edge_above_the_conduction_band_bottom_eV": 1.17, "top_and_bottom_have_opposite_spins": false}, "structure": {"cell": {"a": 3.555, "b": 12.005, "c": 9.363}, "sites": [["K", "4c", 0, 0.2686, 0.25], ["Gd", "4a", 0, 0, 0], ["Co", "4c", 0, 0.5407, 0.25], ["O", "4c", 0, 0.9548, 0.25], ["O", "8f", 0, 0.3888, 0.5669]], "relaxed_in": "r²SCAN+U (U = 2.3 eV on Co)", "starting_structure": "a calculated one from the Open Quantum Materials Database"}, "ground_state": {"method": "r²SCAN+U", "program": "our DFT code", "energy_above_hull_meV_per_atom": 111, "magnetic_order": "ferrimagnetic", "kind_of_order_is_decided_in_this_method": false}, "notes_on_the_results": {"notes": ["The highest energy at which K 3p holds most of the states is −13.34 eV, and the next band begins 7.50 eV above that.", "The remaining notes are on the crystal's structure and ground state.", "The magnetic order is undecided, since the lowest states are too close to rank with confidence.", "The electrons with a U may settle in several states, and this is the lowest that a search found in this cell."]}, "run_times": {"this_property": ["Our DFT code, r²SCAN+U single point with density of states (12 atoms, 192 k-points, 1,536-point k-mesh for the density of states, spin-polarised): 75 s on 16 vCPUs (Intel Xeon)."]}}